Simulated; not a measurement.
{"formula": "HfNi4As2", "space_group": "P4_2/mnm", "property": "electric field gradients and quadrupole couplings", "method": {"name": "r²SCAN", "program": "our DFT code", "known_error": "In our tests on 74 crystals, 83 quadrupole couplings of various elements lay typically 10% from the measured ones, and within 25% four times in five, though small ones can be far off."}, "notes": ["The gradients are for atoms at rest. Vzz is the tensor's principal value of largest size. A coupling is the size of eQVzz/h, for the isotope's tabulated quadrupole moment Q (Stone, IAEA, INDC(NDS)-0833, 2021).", "Spin–orbit coupling is left out, which can move the gradients at and beside Hf. In our tests it moved some heavy elements' by next to nothing, and Bi's in Bi₂Se₃ by over half.", "The gradient at Ni is less sure than the known error says. In our repeats of gradients over 0.3 × 10²¹ V/m² that passed our other checks, our DFT code's and VASP's sizes differed by over a quarter at 17 of 48 sites of Ni and 12 of 44 of Ir, against 4% of all others."], "caution": "Some of these results are doubtful; see the notes after them.", "values": {"sites": {"Hf": {"Vzz_1e21_V_per_m2": -6.6, "asymmetry": 0.37, "isotope": "177Hf", "quadrupole_coupling_size_MHz": 538, "highest_NQR_line_MHz": 114}, "Ni": {"Vzz_1e21_V_per_m2": -1.92, "asymmetry": 0.75, "isotope": "61Ni", "quadrupole_coupling_size_MHz": 7.51, "highest_NQR_line_MHz": 4.09}, "As": {"Vzz_1e21_V_per_m2": 2.95, "asymmetry": 0.22, "Vzz_axis": "at right angles to c", "isotope": "75As", "quadrupole_coupling_size_MHz": 22.2, "highest_NQR_line_MHz": 11.2}}}, "structure": {"cell": {"a": 7.003, "c": 3.716}, "sites": [["Hf", "2a", 0, 0, 0], ["Ni", "8i", 0.1564, 0.5899, 0], ["As", "4f", 0.2833, 0.2833, 0]], "relaxed_in": "r²SCAN", "starting_structure": "a calculated one from the Materials Project"}, "ground_state": {"method": "r²SCAN", "program": "our DFT code", "energy_above_hull_meV_per_atom": 12, "magnetic_order": "none"}, "notes_on_the_results": {"notes": ["By Löwdin's projections, As's p orbital along the axis of Vzz holds 1.27 electrons, and the two across it 1.33 each on average. These counts move charge from anions to cations, so they compare only between sites with like neighbours, and to about 0.03 electron. In our tests an imbalance of under 0.2 electron followed the gradient poorly.", "At Hf and Ni, a coarser mesh of k-points may change the gradient by up to a quarter, or by 0.04 × 10²¹ V/m² where it is small."]}, "run_times": {"this_property": ["Our DFT code, r²SCAN single point with electric field gradients (14 atoms, 1,078 k-points): 17 s on 16 vCPUs (AMD EPYC).", "Our DFT code, r²SCAN single point with electric field gradients (14 atoms, 450 k-points): 38 s on 4 vCPUs (AMD EPYC).", "Our DFT code, r²SCAN single point (14 atoms, 450 k-points): 52 s on 4 vCPUs (AMD EPYC).", "Together these used 11 vCPU-minutes."]}}